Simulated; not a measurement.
{"formula": "SnNb2O6", "space_group": "C2/c", "property": "relaxed structure and ground state", "method": {"name": "revPBE", "program": "dft", "in_general": "The crystal is relaxed with density functional theory in a plane-wave PAW code, using revPBE, a GGA functional, with spin. DFT starts from a learned potential's guess (PET-MAD or PET-OMat) where that lies near the starting structure, and from the starting structure too where the guess goes far. A few collinear magnetic orders are tried wherever a moment survives, and the relaxation keeps the starting symmetry unless such an order lowers it. All this is at 0 K, for perfectly ordered crystals, without zero-point energy, spin–orbit coupling, a Hubbard U or long-range dispersion forces."}, "structure": {"cell": {"a": 17.472, "b": 4.954, "c": 5.74, "beta": 92.49}, "sites": [["Sn", "4e", 0, 0.2215, 0.25], ["Nb", "8f", 0.171, 0.2432, 0.6748], ["O", "8f", 0.0743, 0.0851, 0.5959], ["O", "8f", 0.1444, 0.468, 0.9131], ["O", "8f", 0.2195, 0.0517, 0.3521]], "relaxed_in": "revPBE", "starting_structure": "a measured one from the Crystallography Open Database", "before_relaxation": {"space_group": "C2/c", "cell": {"a": 17.093, "b": 4.877, "c": 5.558, "beta": 90.85}, "sites": [["Sn", "4e", 0, 0.2405, 0.25], ["Nb", "8f", 0.1699, 0.2419, 0.6723], ["O", "8f", 0.0731, 0.0799, 0.5987], ["O", "8f", 0.1426, 0.4581, 0.9308], ["O", "8f", 0.2192, 0.0632, 0.3527]]}}, "values": {"volume_Å3_per_atom": 13.79, "density_g_per_cm3": 5.36, "formation_energy_eV_per_atom": -2.223, "band_gap_eV": 2.0, "least_direct_gap_eV": 2.1, "magnetic_order": "none"}, "measured": ["Measured at an unlisted temperature: a = 17.093 Å, b = 4.877 Å, c = 5.558 Å and β = 90.85° (Ercit and Černý, The Canadian Mineralogist 26, 899, 1988; COD 9004194). The relaxed volume is 7.1% larger. In the measured cell, the relaxed fractional coordinates put every atom within 0.12 Å of its measured place."], "notes_on_the_results": {"notes": ["Relaxed SnNb₂O₆: space group C2/c, 18 atoms in the primitive cell, 13.79 Å³ per atom, 5.36 g/cm³", "Neighbours: Sn has 4 O (2 at 2.21 and 2 at 2.42 Å) [SnO₄, all to one side, with angles of 77, 80, 93 and 148°]. Nb has 6 O at 1.84 to 2.28 Å [NbO₆ octahedron, uneven bonds, angles 77 to 101°]. O1 has 1 Nb at 1.90 Å and 2 Sn at 2.21 and 2.42 Å. O2 has 2 Nb at 1.84 and 2.11 Å (152° apart). O3 has 3 Nb (1 at 1.95, 1 at 2.18 and 1 at 2.28 Å). The shortest Nb–Nb distance is 3.48 Å, Sn–Sn 3.61 Å and Sn–Nb 3.77 Å.", "Formation energy: −2.223 eV per atom, from grey Sn (space group Fd-3m), bcc Nb (space group Im-3m) and O₂ molecules.", "Magnetism: no moments survive from a start with parallel spins.", "Band gap (revPBE): 2.00 eV, indirect, from the zone-boundary point k = (1, 0, 0) to a point near k = (1.01, 0.27, −0.18). The least direct gap is 2.10 eV, at a point near k = (0.96, 0.22, 0.08). Here k is in the reciprocal axes of the conventional cell."]}, "run_times": {"this_calculation": ["revPBE single point, 2 runs (18 atoms): 16 s (36 k-points, spin-polarised) and 24 s (196 k-points) on 4 vCPUs (Intel Xeon).", "revPBE relaxation (18 atoms, 36 k-points, 10 steps): 23 s on 4 vCPUs (Intel Xeon).", "revPBE single point with band energies (18 atoms, 36 k-points, bands at 94 k-points): 8 s on 16 vCPUs (Intel Xeon).", "revPBE single point with band energies (18 atoms, 36 k-points, bands at 30 k-points): 13 s on 4 vCPUs (Intel Xeon).", "Together these used 7.2 vCPU-minutes."]}}